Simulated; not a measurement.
{"series": "Core levels of the products of the adsorption of compounds of Zr on α-cristobalite SiO₂(101) with 4.9 F per nm²", "what_changes": "the ligands", "about": "These values are gathered from the members' own records, and the series may have further members that aren't given here. A pair of members is compared in the methods that have both. The methods disagree on it if two put it in opposite orders, each by more than any stated margin, and it's otherwise too close to tell if one is within that margin. Signs are counted likewise. A percentage is null where the mean size is within the margin. Agreement between methods doesn't show that they're right.", "quantities": [{"quantity": "Zr 3d5/2 binding energy from the clean face's vacuum level, in eV", "methods_and_checks": ["Plane-wave PAW DFT in VASP 6.6.1, as the difference of total energies with and without a core hole, corrected on a surface for the hole's periodic images. Each functional takes the same structure, which r²SCAN+rVV10 in our DFT code relaxed, mostly from a learned potential's proposal. Each element's binding energies are tied to one measured line, so the functionals' agreement on their size shows little, and it's their changes between members that test them. The runs have a frozen core, and on our test molecules r²SCAN's 2p shifts of Al, Si, P and S were on average 6 to 7% larger than all-electron PySCF's, by up to 0.6 eV, and some metals' were off by as large a share or more. A small shift whose initial- and final-state parts nearly cancel can be off by a larger one. A member with unlike atoms of an element gives the sort that its note names. Unless the quantity names an element, that atom can be of another element from one member to the next, as the one that binds comes first. Outside metals each face has its own zero, its vacuum level, so a change of binding energy between faces includes that of their potentials, and spectra wouldn't show it as it stands. Members can differ in their site and coverage, and their own records have the known errors."], "members": [{"member": "Zr(NMe2)4", "note": "3d5/2 of Zr in C6H18N3Zr, bonded to 3 N, and to F and O of the surface; its sort is unchecked against measurements", "r²SCAN": 187.51, "HSE06": 187.55, "PBEsol": 187.14}, {"member": "ZrCp(NMe2)3", "note": "3d5/2 of Zr in C9H17N2Zr, bonded to 2 N and 5 C, and to F of the surface; its sort is unchecked against measurements", "r²SCAN": 186.44, "HSE06": 186.4, "PBEsol": 186.14}], "agreement": {"margin": 0.1, "all methods": {"on_each_member's_sign": {"agree": 2, "disagree": 0}, "on_each_pair's_order": {"agree": 1, "disagree": 0}}, "HSE06 against r²SCAN": {"on_each_member's_sign": {"agree": 2, "disagree": 0}, "on_each_pair's_order": {"agree": 1, "disagree": 0}, "mean_difference": 0.0, "mean_absolute_difference_as_percent_of_the_mean_size": 0.0, "mean_absolute_difference_in_changes_between_members_as_percent_of_their_mean_size": 7.5}, "PBEsol against r²SCAN": {"on_each_member's_sign": {"agree": 2, "disagree": 0}, "on_each_pair's_order": {"agree": 1, "disagree": 0}, "mean_difference": -0.335, "mean_absolute_difference_as_percent_of_the_mean_size": 0.2, "mean_absolute_difference_in_changes_between_members_as_percent_of_their_mean_size": 6.5}}}, {"quantity": "shift of the named atom's line from the free molecule's, in eV", "methods_and_checks": ["Plane-wave PAW DFT in VASP 6.6.1, as the difference of total energies with and without a core hole, corrected on a surface for the hole's periodic images. Each functional takes the same structure, which r²SCAN+rVV10 in our DFT code relaxed, mostly from a learned potential's proposal. Each element's binding energies are tied to one measured line, so the functionals' agreement on their size shows little, and it's their changes between members that test them. The runs have a frozen core, and on our test molecules r²SCAN's 2p shifts of Al, Si, P and S were on average 6 to 7% larger than all-electron PySCF's, by up to 0.6 eV, and some metals' were off by as large a share or more. A small shift whose initial- and final-state parts nearly cancel can be off by a larger one. A member with unlike atoms of an element gives the sort that its note names. Unless the quantity names an element, that atom can be of another element from one member to the next, as the one that binds comes first. Outside metals each face has its own zero, its vacuum level, so a change of binding energy between faces includes that of their potentials, and spectra wouldn't show it as it stands. Members can differ in their site and coverage, and their own records have the known errors."], "members": [{"member": "Zr(NMe2)4", "note": "3d5/2 of Zr in C6H18N3Zr, bonded to 3 N, and to F and O of the surface; counted from free Zr(NMe2)4's Zr bonded to 4 N; its sort is unchecked against measurements", "r²SCAN": 2.29, "HSE06": 2.33, "PBEsol": 2.21}, {"member": "ZrCp(NMe2)3", "note": "3d5/2 of Zr in C9H17N2Zr, bonded to 2 N and 5 C, and to F of the surface; counted from free ZrCp(NMe2)3's Zr bonded to 3 N and 5 C; its sort is unchecked against measurements", "r²SCAN": 0.98, "HSE06": 1.0, "PBEsol": 0.95}], "agreement": {"margin": 0.1, "all methods": {"on_each_member's_sign": {"agree": 2, "disagree": 0}, "on_each_pair's_order": {"agree": 1, "disagree": 0}}, "HSE06 against r²SCAN": {"on_each_member's_sign": {"agree": 2, "disagree": 0}, "on_each_pair's_order": {"agree": 1, "disagree": 0}, "mean_difference": 0.03, "mean_absolute_difference_as_percent_of_the_mean_size": 1.8, "mean_absolute_difference_in_changes_between_members_as_percent_of_their_mean_size": 1.5}, "PBEsol against r²SCAN": {"on_each_member's_sign": {"agree": 2, "disagree": 0}, "on_each_pair's_order": {"agree": 1, "disagree": 0}, "mean_difference": -0.055, "mean_absolute_difference_as_percent_of_the_mean_size": 3.4, "mean_absolute_difference_in_changes_between_members_as_percent_of_their_mean_size": 3.8}}}, {"quantity": "N 1s binding energy from the clean face's vacuum level, in eV", "methods_and_checks": ["Plane-wave PAW DFT in VASP 6.6.1, as the difference of total energies with and without a core hole, corrected on a surface for the hole's periodic images. Each functional takes the same structure, which r²SCAN+rVV10 in our DFT code relaxed, mostly from a learned potential's proposal. Each element's binding energies are tied to one measured line, so the functionals' agreement on their size shows little, and it's their changes between members that test them. The runs have a frozen core, and on our test molecules r²SCAN's 2p shifts of Al, Si, P and S were on average 6 to 7% larger than all-electron PySCF's, by up to 0.6 eV, and some metals' were off by as large a share or more. A small shift whose initial- and final-state parts nearly cancel can be off by a larger one. A member with unlike atoms of an element gives the sort that its note names. Unless the quantity names an element, that atom can be of another element from one member to the next, as the one that binds comes first. Outside metals each face has its own zero, its vacuum level, so a change of binding energy between faces includes that of their potentials, and spectra wouldn't show it as it stands. Members can differ in their site and coverage, and their own records have the known errors."], "members": [{"member": "Zr(NMe2)4", "note": "1s of N in C2H6N, bonded to 2 C, and to Si of the surface; its sort is unchecked against measurements", "r²SCAN": 405.16, "HSE06": 405.23, "PBEsol": 405.22}, {"member": "ZrCp(NMe2)3", "note": "1s of N in C2H6N, bonded to 2 C, and to Si of the surface; its sort is unchecked against measurements", "r²SCAN": 404.55, "HSE06": 404.61, "PBEsol": 404.64}], "agreement": {"margin": 0.1, "all methods": {"on_each_member's_sign": {"agree": 2, "disagree": 0}, "on_each_pair's_order": {"agree": 1, "disagree": 0}}, "HSE06 against r²SCAN": {"on_each_member's_sign": {"agree": 2, "disagree": 0}, "on_each_pair's_order": {"agree": 1, "disagree": 0}, "mean_difference": 0.065, "mean_absolute_difference_as_percent_of_the_mean_size": 0.0, "mean_absolute_difference_in_changes_between_members_as_percent_of_their_mean_size": 1.6}, "PBEsol against r²SCAN": {"on_each_member's_sign": {"agree": 2, "disagree": 0}, "on_each_pair's_order": {"agree": 1, "disagree": 0}, "mean_difference": 0.075, "mean_absolute_difference_as_percent_of_the_mean_size": 0.0, "mean_absolute_difference_in_changes_between_members_as_percent_of_their_mean_size": 4.9}}}, {"quantity": "C 1s binding energy from the clean face's vacuum level, in eV", "methods_and_checks": ["Plane-wave PAW DFT in VASP 6.6.1, as the difference of total energies with and without a core hole, corrected on a surface for the hole's periodic images. Each functional takes the same structure, which r²SCAN+rVV10 in our DFT code relaxed, mostly from a learned potential's proposal. Each element's binding energies are tied to one measured line, so the functionals' agreement on their size shows little, and it's their changes between members that test them. The runs have a frozen core, and on our test molecules r²SCAN's 2p shifts of Al, Si, P and S were on average 6 to 7% larger than all-electron PySCF's, by up to 0.6 eV, and some metals' were off by as large a share or more. A small shift whose initial- and final-state parts nearly cancel can be off by a larger one. A member with unlike atoms of an element gives the sort that its note names. Unless the quantity names an element, that atom can be of another element from one member to the next, as the one that binds comes first. Outside metals each face has its own zero, its vacuum level, so a change of binding energy between faces includes that of their potentials, and spectra wouldn't show it as it stands. Members can differ in their site and coverage, and their own records have the known errors."], "members": [{"member": "Zr(NMe2)4", "note": "1s of C in C6H18N3Zr, bonded to 3 H and N; its sort is unchecked against measurements", "r²SCAN": 292.04, "HSE06": 292.09, "PBEsol": 291.95}, {"member": "ZrCp(NMe2)3", "note": "1s of C in C2H6N, bonded to 3 H and N; its sort is unchecked against measurements", "r²SCAN": 291.24, "HSE06": 291.26, "PBEsol": 291.16}], "agreement": {"margin": 0.1, "all methods": {"on_each_member's_sign": {"agree": 2, "disagree": 0}, "on_each_pair's_order": {"agree": 1, "disagree": 0}}, "HSE06 against r²SCAN": {"on_each_member's_sign": {"agree": 2, "disagree": 0}, "on_each_pair's_order": {"agree": 1, "disagree": 0}, "mean_difference": 0.035, "mean_absolute_difference_as_percent_of_the_mean_size": 0.0, "mean_absolute_difference_in_changes_between_members_as_percent_of_their_mean_size": 3.7}, "PBEsol against r²SCAN": {"on_each_member's_sign": {"agree": 2, "disagree": 0}, "on_each_pair's_order": {"agree": 1, "disagree": 0}, "mean_difference": -0.085, "mean_absolute_difference_as_percent_of_the_mean_size": 0.0, "mean_absolute_difference_in_changes_between_members_as_percent_of_their_mean_size": 1.3}}}, {"quantity": "shift from the substrate's own line, of a surface atom that the species has changed, in eV", "methods_and_checks": ["Plane-wave PAW DFT in VASP 6.6.1, as the difference of total energies with and without a core hole, corrected on a surface for the hole's periodic images. Each functional takes the same structure, which r²SCAN+rVV10 in our DFT code relaxed, mostly from a learned potential's proposal. Each element's binding energies are tied to one measured line, so the functionals' agreement on their size shows little, and it's their changes between members that test them. The runs have a frozen core, and on our test molecules r²SCAN's 2p shifts of Al, Si, P and S were on average 6 to 7% larger than all-electron PySCF's, by up to 0.6 eV, and some metals' were off by as large a share or more. A small shift whose initial- and final-state parts nearly cancel can be off by a larger one. A member with unlike atoms of an element gives the sort that its note names. Unless the quantity names an element, that atom can be of another element from one member to the next, as the one that binds comes first. Outside metals each face has its own zero, its vacuum level, so a change of binding energy between faces includes that of their potentials, and spectra wouldn't show it as it stands. Members can differ in their site and coverage, and their own records have the known errors."], "members": [{"member": "Zr(NMe2)4", "note": "2p3/2 of surface Si bonded to 3 O, and to N of the species; its sort is unchecked against measurements", "r²SCAN": -0.66, "HSE06": -0.66, "PBEsol": -0.64}, {"member": "ZrCp(NMe2)3", "note": "2p3/2 of surface Si bonded to 3 O, and to N of the species; its sort is unchecked against measurements", "r²SCAN": -1.0, "HSE06": -1.0, "PBEsol": -0.96}], "agreement": {"margin": 0.1, "all methods": {"on_each_member's_sign": {"agree": 2, "disagree": 0}, "on_each_pair's_order": {"agree": 1, "disagree": 0}}, "HSE06 against r²SCAN": {"on_each_member's_sign": {"agree": 2, "disagree": 0}, "on_each_pair's_order": {"agree": 1, "disagree": 0}, "mean_difference": 0.0, "mean_absolute_difference_as_percent_of_the_mean_size": 0.0, "mean_absolute_difference_in_changes_between_members_as_percent_of_their_mean_size": 0.0}, "PBEsol against r²SCAN": {"on_each_member's_sign": {"agree": 2, "disagree": 0}, "on_each_pair's_order": {"agree": 1, "disagree": 0}, "mean_difference": 0.03, "mean_absolute_difference_as_percent_of_the_mean_size": 3.6, "mean_absolute_difference_in_changes_between_members_as_percent_of_their_mean_size": 5.9}}}]}